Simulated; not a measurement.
{"formula": "Tc2N", "space_group": "P6_3/mmc", "property": "band gap", "method": {"name": "HSE06, without phonons or spin–orbit coupling", "program": "dft", "known_error": "In our tests HSE06 closed several narrow gaps, of up to 0.3 eV, and an optical one of 0.75 eV. A zero can also be false where the real crystal has a lower symmetry."}, "notes": ["The calculation keeps the crystal's symmetry, so it could miss a gap that needs orbitals or charges to order, or atoms to pair."], "values": {"band_gap_eV": 0.0}, "structure": {"cell": {"a": 2.82, "c": 9.696}, "sites": [["Tc", "4f", "1/3", "2/3", 0.6075], ["N", "2c", "1/3", "2/3", 0.25]], "relaxed_in": "r²SCAN", "starting_structure": "a calculated one from the Materials Project"}, "ground_state": {"method": "r²SCAN", "program": "dft", "energy_above_hull_meV_per_atom": 0, "band_gap_eV": 0.0, "magnetic_order": "none"}, "run_times": {"this_property": ["HSE06 single point with band energies (6 atoms, 300 k-points, bands at 6 k-points): 59 s on 16 vCPUs (Intel Xeon).", "HSE06 single point (6 atoms, 300 k-points): 18 s on 16 vCPUs (Intel Xeon).", "Together these used 21 vCPU-minutes."]}}